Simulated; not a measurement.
{"material": "Fm-3m TaC(100) on Pm-3m VRh₃(110)", "family": "joints between two conductors", "design": {"substrate": "VRh3", "film": "TaC", "fit": 1}, "method": "One abrupt interface between two stoichiometric slabs in vacuum, at 0 K, with the film strained to the substrate. Each crystal was relaxed beforehand in r²SCAN+rVV10 in VASP. The learned potential PET-MAD ranked its faces and endings, and with D3 chose the arrangement, and but for a ferromagnet set the film's thinning and inner displacements and each slab's far face, which DFT holds as they are. r²SCAN+rVV10 in our DFT code (PAW, 480 eV, dipole correction) relaxed up to 6 Å on each side of the interface, and the same atoms of each slab alone, for up to three pairs of endings. The values are those of the pair with the highest work of separation less what its two cuts cost in the potential.", "check_against_measurements": {"summary": "The works were compared with published values for 30 pairs. The 6 pairs of solid elements, whose values rest on estimated surface energies, were 0.27 J/m² off (root mean square), but the 24 of a metal on a carbide, nitride or boride, mostly measured as liquid drops and then raised by 28% (the median by which the solid metals' calculated surface energies exceed their liquids' measured surface tensions), were 1.3 J/m² too high on average, and their differences hardly beat predicting none (1.15 against 1.26 J/m²). The work functions of 41 faces, nearly all of elements, were 0.31 eV off, and 0.11 eV too low on average. Works between other compounds, and the distance, are unchecked. About a fifth of the library was added after this comparison: most of its magnets, ordered alloys and semimetals, every crystal of over 24 atoms, and those with Pr, Nd or a noble gas.", "properties": {"work of separation": {"bar": "missed, with an error in a change of 1.18 J/m², against a bar of 0.45 and 1.44 for predicting no change", "least_change_taken_as_resolved": "1.45 J/m²"}, "contact potential": {"bar": "missed, with an error in a change of 0.41 eV, against a bar of 0.30 and 0.82 for predicting no change", "least_change_taken_as_resolved": "0.45 eV"}}}, "warnings": ["Nothing tests whether the two crystals would react, or whether this interface could be grown. Other faces, endings or oxygen contents can give very different values."], "caution": "Some of these results are doubtful; see the notes after them.", "substrate": {"formula": "VRh3", "space_group": "Pm-3m", "lattice_lengths_A": [3.769, 3.769, 3.769], "face": "(110)", "cells_in_the_ending": 1, "outer_planes_before_relaxing": "Rh₂, VRh at 1.3 Å, Rh₂ at 2.7 Å", "bare_work_function_eV": 4.32}, "film": {"formula": "TaC", "space_group": "Fm-3m", "lattice_lengths_A": [4.455, 4.455, 4.455], "face": "(100)", "cells_in_the_ending": 1, "outer_planes_before_relaxing": "TaC, TaC at 2.2 Å", "bare_work_function_eV": 3.69}, "fit": "6 cells of TaC(100) on 3 of VRh₃(110), with [011] along [1-11], in 60.3 Å² and 132 atoms; the film is strained by +3.6% and −2.3% in the plane and +0.0% along its normal", "values": {"work_of_separation_J_per_m2": 3.45, "shortest_distance_across_A": 2.06, "contact_potential_eV": -0.63}, "standard_errors": {}, "definitions": {"work_of_separation_J_per_m2": "The energy to part the interface into two relaxed slabs, with the film still strained.", "shortest_distance_across_A": "The shortest distance between an atom of the substrate and one of the film.", "contact_potential_eV": "The film's work function less the substrate's, on the bare faces that join."}, "search": ["the learned potential PET-MAD, with D3's dispersion, relaxed 30 placings of 3 pairs of endings, and has a work of separation of 3.57 J/m² for this one", "VRh₃ ends, before relaxing and in one cell of its face, in Rh₂, VRh at 1.3 Å, Rh₂ at 2.7 Å", "TaC ends, before relaxing and in one cell of its face, in TaC, TaC at 2.2 Å"], "other_endings": ["in the same DFT with VRh₃ ending in Rh, VRh at 1.3 Å, Rh₂ at 2.7 Å, which ranks 0.27 J/m² behind: contact potential −0.50 eV and work of separation 3.40 J/m²", "in the same DFT with VRh₃ ending in VRh, Rh₂ at 1.3 Å, VRh at 2.7 Å, which ranks 0.43 J/m² behind: contact potential −0.63 eV and work of separation 3.02 J/m²"], "bonding": "shortest distance across 2.06 Å (C–Rh, the film's atom first); contacts within 1.17 times their covalent radii and 0.7 Å of both atoms' shortest: C–Rh 10.0 per nm² at 2.06–2.37 Å, Ta–Rh 8.3 per nm² at 2.52–2.77 Å", "structure": {"cell_A": [[3.769, 5.331, 0.0], [-7.539, 5.331, 0.0], [0.0, 0.0, 38.4]], "symbols": "V Rh Rh Rh V Rh Rh Rh V Rh Rh Rh V Rh Rh Rh V Rh Rh Rh V Rh Rh Rh V Rh Rh Rh V Rh Rh Rh V Rh Rh Rh V Rh Rh Rh V Rh Rh Rh V Rh Rh Rh V Rh Rh Rh V Rh Rh Rh V Rh Rh Rh Ta C Ta C Ta C Ta C Ta C Ta C Ta C Ta C Ta C Ta C Ta C Ta C Ta C Ta C Ta C Ta C Ta C Ta C Ta C Ta C Ta C Ta C Ta C Ta C Ta C Ta C Ta C Ta C Ta C Ta C Ta C Ta C Ta C Ta C Ta C Ta C", "substrate_atoms": 60, "positions_from_the_learned_potential_A": [[-3.77, 8.0, 6.82], [-3.77, 5.33, 6.67], [-1.89, 9.31, 7.83], [-1.88, 6.68, 7.83], [-3.77, 5.33, 9.22], [-3.77, 7.99, 9.23], [-1.89, 6.66, 10.55], [-5.65, 4.0, 10.55], [-3.77, 8.0, 11.88], [-3.77, 5.33, 11.88], [-1.88, 9.33, 13.22], [-1.88, 6.66, 13.22], [-3.75, 5.32, 14.55], [-3.78, 7.99, 14.52], [-1.94, 6.67, 15.92], [-1.93, 9.31, 15.87], [-3.78, 8.11, 17.13], [-3.79, 5.19, 17.09], [-1.8, 9.25, 18.55], [-2.44, 6.64, 18.63], [-0.0, 2.67, 6.82], [-3.77, 10.66, 6.67], [1.88, 3.98, 7.83], [-5.65, 6.68, 7.83], [-0.0, 0.0, 9.22], [-0.0, 2.66, 9.23], [-5.65, 6.66, 10.55], [1.88, 4.0, 10.55], [-0.0, 2.67, 11.88], [0.0, 0.0, 11.88], [1.88, 4.0, 13.22], [-5.65, 6.66, 13.22], [-7.54, 5.33, 14.6], [0.01, 2.67, 14.52], [-5.64, 6.62, 15.82], [1.87, 4.04, 15.83], [0.02, 2.57, 17.15], [-7.53, 5.34, 17.2], [1.83, 3.92, 18.42], [-5.57, 6.75, 18.41], [-0.0, 8.0, 6.82], [-0.0, 5.33, 6.67], [-1.89, 3.98, 7.83], [-1.88, 1.35, 7.83], [-0.0, 5.33, 9.22], [-0.0, 7.99, 9.23], [1.88, 6.66, 10.55], [-1.89, 4.0, 10.55], [0.0, 8.0, 11.88], [-0.0, 5.33, 11.88], [-1.88, 4.0, 13.22], [1.88, 6.66, 13.22], [-0.01, 5.35, 14.56], [0.0, 7.99, 14.59], [-1.84, 1.35, 15.87], [-1.83, 3.99, 15.91], [-3.76, 2.67, 17.25], [0.02, 5.45, 17.1], [-1.42, 4.03, 18.61], [-1.97, 1.4, 18.55], [1.84, 2.69, 31.52], [-5.39, 5.8, 31.73], [-0.36, 2.24, 29.39], [1.84, 2.69, 29.46], [1.84, 2.69, 27.22], [1.52, 4.91, 27.22], [-0.36, 2.25, 25.0], [1.84, 2.69, 24.98], [1.84, 2.69, 22.78], [-0.35, 2.24, 22.72], [-0.31, 2.26, 20.54], [1.84, 2.69, 20.35], [-3.19, 6.24, 31.52], [-2.88, 4.02, 31.73], [-5.39, 5.8, 29.39], [-3.19, 6.24, 29.46], [-3.19, 6.24, 27.22], [-3.5, 8.46, 27.22], [-5.39, 5.79, 25.03], [-3.19, 6.25, 24.99], [-3.19, 6.27, 22.76], [-5.38, 5.79, 22.83], [-5.46, 5.73, 20.72], [-3.2, 6.22, 20.56], [-0.68, 4.47, 31.52], [-0.36, 2.24, 31.73], [-2.88, 4.02, 29.39], [-0.68, 4.46, 29.46], [-0.68, 4.47, 27.22], [-0.99, 6.69, 27.22], [-2.87, 4.03, 25.01], [-0.68, 4.46, 24.99], [-0.69, 4.43, 22.77], [-2.89, 4.03, 22.77], [-2.95, 4.03, 20.65], [-0.67, 4.48, 20.55], [3.72, 5.35, 31.52], [-3.5, 8.46, 31.73], [1.52, 4.91, 29.39], [3.72, 5.35, 29.46], [3.72, 5.35, 27.22], [-0.36, 2.24, 27.22], [1.52, 4.91, 25.02], [3.72, 5.35, 25.03], [3.72, 5.35, 22.87], [1.51, 4.91, 22.82], [1.57, 4.98, 20.71], [3.72, 5.35, 20.6], [-1.3, 8.91, 31.52], [-0.99, 6.68, 31.73], [-3.5, 8.46, 29.39], [-1.31, 8.91, 29.46], [-1.31, 8.91, 27.22], [-5.39, 5.8, 27.22], [-3.5, 8.46, 25.0], [-1.3, 8.9, 25.0], [-1.35, 8.88, 22.81], [-3.52, 8.46, 22.72], [-3.55, 8.45, 20.54], [-1.31, 8.91, 20.56], [1.21, 7.13, 31.52], [1.52, 4.91, 31.73], [-0.99, 6.69, 29.39], [1.21, 7.13, 29.46], [1.21, 7.13, 27.22], [-2.88, 4.02, 27.22], [-0.99, 6.68, 25.02], [1.21, 7.14, 25.0], [-2.51, 1.82, 22.81], [-0.98, 6.68, 22.78], [-0.91, 6.69, 20.66], [1.21, 7.13, 20.54]], "relaxed_positions_A": [[-3.77, 8.0, 6.82], [-3.77, 5.33, 6.67], [-1.89, 9.31, 7.83], [-1.88, 6.68, 7.83], [-3.77, 5.33, 9.22], [-3.77, 7.99, 9.23], [-1.89, 6.66, 10.55], [-5.65, 4.0, 10.55], [-3.77, 8.0, 11.88], [-3.77, 5.33, 11.88], [-1.88, 9.33, 13.22], [-1.88, 6.66, 13.22], [-3.76, 5.32, 14.56], [-3.78, 7.98, 14.53], [-1.92, 6.67, 15.93], [-1.94, 9.3, 15.87], [-3.77, 8.09, 17.14], [-3.81, 5.21, 17.07], [-1.77, 9.2, 18.59], [-2.53, 6.61, 18.69], [-0.0, 2.67, 6.82], [-3.77, 10.66, 6.67], [1.88, 3.98, 7.83], [-5.65, 6.68, 7.83], [0.0, 0.0, 9.22], [-0.0, 2.66, 9.23], [-5.65, 6.66, 10.55], [1.88, 4.0, 10.55], [0.0, 2.67, 11.88], [0.0, 0.0, 11.88], [1.88, 4.0, 13.22], [-5.65, 6.66, 13.22], [-7.54, 5.33, 14.61], [0.01, 2.68, 14.53], [-5.66, 6.62, 15.83], [1.89, 4.03, 15.84], [0.01, 2.59, 17.15], [-7.54, 5.33, 17.22], [1.84, 3.92, 18.45], [-5.59, 6.74, 18.43], [-0.0, 8.0, 6.82], [-0.0, 5.33, 6.67], [-1.89, 3.98, 7.83], [-1.88, 1.35, 7.83], [0.0, 5.33, 9.22], [-0.0, 7.99, 9.23], [1.88, 6.66, 10.55], [-1.89, 4.0, 10.55], [0.0, 8.0, 11.88], [0.0, 5.33, 11.88], [-1.88, 4.0, 13.22], [1.88, 6.66, 13.22], [-0.0, 5.34, 14.57], [-0.0, 7.99, 14.59], [-1.83, 1.36, 15.87], [-1.85, 3.99, 15.93], [-3.76, 2.67, 17.23], [0.03, 5.44, 17.08], [-1.35, 4.07, 18.67], [-2.0, 1.45, 18.59], [1.84, 2.7, 31.57], [-5.38, 5.8, 31.78], [-0.36, 2.25, 29.44], [1.84, 2.69, 29.51], [1.84, 2.7, 27.27], [1.53, 4.92, 27.27], [-0.36, 2.25, 25.04], [1.84, 2.7, 25.05], [1.84, 2.69, 22.86], [-0.35, 2.26, 22.79], [-0.3, 2.26, 20.62], [1.84, 2.7, 20.41], [-3.19, 6.25, 31.57], [-2.87, 4.03, 31.78], [-5.39, 5.81, 29.44], [-3.19, 6.25, 29.51], [-3.19, 6.25, 27.27], [-3.5, 8.47, 27.27], [-5.38, 5.81, 25.04], [-3.19, 6.25, 25.05], [-3.19, 6.25, 22.81], [-5.39, 5.8, 22.85], [-5.44, 5.74, 20.73], [-3.19, 6.23, 20.6], [-0.67, 4.47, 31.57], [-0.36, 2.25, 31.78], [-2.87, 4.03, 29.44], [-0.67, 4.47, 29.51], [-0.67, 4.47, 27.27], [-0.99, 6.69, 27.27], [-2.87, 4.03, 25.03], [-0.67, 4.47, 25.05], [-0.67, 4.47, 22.81], [-2.87, 4.04, 22.82], [-2.94, 4.01, 20.69], [-0.67, 4.49, 20.59], [3.72, 5.36, 31.57], [-3.5, 8.47, 31.78], [1.52, 4.92, 29.44], [3.72, 5.36, 29.51], [3.72, 5.36, 27.27], [-0.36, 2.25, 27.27], [1.52, 4.92, 25.04], [3.72, 5.36, 25.08], [3.72, 5.36, 22.88], [1.53, 4.92, 22.85], [1.56, 4.97, 20.73], [3.72, 5.36, 20.67], [-1.3, 8.92, 31.57], [-0.99, 6.69, 31.78], [-3.5, 8.47, 29.44], [-1.3, 8.91, 29.51], [-1.3, 8.92, 27.27], [-5.39, 5.81, 27.27], [-3.5, 8.47, 25.04], [-1.3, 8.92, 25.06], [-1.33, 8.89, 22.86], [-3.51, 8.46, 22.8], [-3.55, 8.47, 20.62], [-1.3, 8.92, 20.6], [1.21, 7.14, 31.57], [1.53, 4.92, 31.78], [-0.99, 6.69, 29.44], [1.21, 7.14, 29.51], [1.21, 7.14, 27.27], [-2.87, 4.03, 27.27], [-0.99, 6.7, 25.03], [1.21, 7.14, 25.06], [-2.52, 1.84, 22.86], [-0.99, 6.69, 22.82], [-0.91, 6.72, 20.69], [1.21, 7.13, 20.58]], "largest_force_eV_per_A": 0.031}, "notes_on_the_results": {"known_limit": "Where a line on other endings gives only their values, their warnings weren't printed. Such an ending may have a field, charge in its bands, next to no gap or rearranged atoms, as about half of those in a test of junctions did. "}, "run_times": ["structure search with the learned potential PET-MAD and D3 (132 atoms): 275 s on 16 vCPUs (Intel Xeon).", "r²SCAN+rVV10 relaxation of a slab in our DFT code, 7 runs (60 to 132 atoms): 35 to 627 s each on 16 vCPUs (AMD EPYC).", "r²SCAN+rVV10 single point of a slab in our DFT code, 7 runs (60 to 132 atoms): 56 to 319 s each on 16 vCPUs (AMD EPYC, Intel Xeon)."]}